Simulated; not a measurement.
{"property": "how strain changes a point defect's energies", "host": "B2 NiAl", "formula": "NiAl", "defect": "Li on a site of Ni", "symbol": "Li_Ni", "method": "Plane-wave PAW DFT, in a supercell of 128 sites with 6×6×6 k-points, Methfessel–Paxton smearing of 0.2 eV and the defect's own symmetry, at 0 K and without vibrations, dispersion or spin–orbit coupling. It started on that site and was rattled and relaxed, and no other site was searched. PBEsol relaxed the atoms to 0.005 eV/Å without strain, and to 0.01 at each strain of the series. r²SCAN and RPBE each moved the atoms again, without strain. Each method has its own lattice and elastic constants, and its cutoff's middle is 390 eV in PBEsol, 570 eV in r²SCAN and 390 eV in RPBE. Each relaxed cell was searched for lower electronic states of that symmetry. A strained one starts from the unstrained structure and magnetic order, so another form may come lower under strain. Dipoles come from the stress less the perfect supercell's, averaged over the defect's own symmetry.", "known_error": "On about 4×4×4 k-points the main method (PBEsol, or RPBE in Fe, Co and Ni) missed 63 measured volumes of solutes and vacancies in elemental metals by just over 25% of their mean size on average, with every clear sign right, which narrowly fails a mark that was set beforehand. It was worst in iron and for both vacancies that were checked, whose contractions came out about twice the measured ones. No compound was checked. The series' departures from straight lines depend on the k-mesh, and are unsure.", "definitions": "Strain and stress are positive in tension. The conventional cell's a lies along x and its b in the plane of x and y, and tensors are listed as xx, yy, zz, yz, xz and xy. The elastic dipole is minus the formation energy's slope in the strain, with the atoms' chemical potentials fixed. The relaxation volume is that energy's slope in the pressure, where 1 Å³ is 6.24 meV/GPa. It's the crystal's change of volume at a fixed number of sites. An atom's listed neighbours are only its nearest, and may leave out bonds that are over about a tenth longer. Under biaxial strain the crystal is a film on the named plane with a free face, and under uniaxial stress a bar along the named direction with free sides, both by linear elasticity.", "notes": [], "host_crystal": {"space_group": "Pm-3m", "a_b_c_Å": {"PBEsol": [2.862, 2.862, 2.862], "r²SCAN": [2.864, 2.864, 2.864], "RPBE": [2.916, 2.916, 2.916]}, "volume_per_atom_Å3": {"PBEsol": 11.72, "r²SCAN": 11.74, "RPBE": 12.4}, "bulk_modulus_GPa": {"PBEsol": 173, "r²SCAN": 176, "RPBE": 149}, "elastic_constants_in_PBEsol_GPa": {"C11": 225, "C12": 147, "C44": 128}}, "structure_in_PBEsol": {"point_group_within_0.04_Å": "m-3m", "in_words": "One Li has 8 Al at 2.52 Å, and lies on a site of Ni, which in the perfect crystal has 8 neighbours at a mean 2.48 Å.", "nearest_atoms_Å": ["Li 0.00 0.00 0.00", "Al 1.46 1.46 1.46", "Al -1.46 1.46 1.46", "Al -1.46 -1.46 1.46", "Al 1.46 1.46 -1.46", "Al -1.46 1.46 -1.46", "Al 1.46 -1.46 1.46", "Al -1.46 -1.46 -1.46", "Al 1.46 -1.46 -1.46"]}, "Bader_charges_and_volumes_in_PBEsol": "Li +0.79 e and 2.9 Å³; the perfect host's Al +1.74 e and 6.2 Å³; the perfect host's Ni -1.74 e and 17.2 Å³", "elastic_dipole_eV": {"PBEsol": [2.7, 2.7, 2.7, 0.0, 0.0, 0.0], "r²SCAN": [2.8, 2.8, 2.8, 0.0, 0.0, 0.0], "RPBE": [2.5, 2.5, 2.5, 0.0, 0.0, 0.0]}, "relaxation_volume_Å3": {"PBEsol": 2.5, "r²SCAN": 2.6, "RPBE": 2.7}, "slopes_of_the_formation_energy": {"meV_per_%_of_biaxial_strain": {"(0 0 1)": {"PBEsol": -19, "r²SCAN": -21, "RPBE": -17}}, "meV_per_%_of_strain_under_uniaxial_stress": {"[1 0 0]": {"PBEsol": -6, "r²SCAN": -6, "RPBE": -5}}}, "agreement_of_the_methods": "Each of the defect's volumes and slopes has 3 methods. Of the 2 that aren't close to zero, they agree on every sign, and their range is a median 11% of the largest size.", "series_in_PBEsol": {"hydrostatic_pressure": {"volume_change_%": [-1.5, 0.0, 1.5], "pressure_GPa": [2.68, 0.0, -2.5], "defect": {"change_in_formation_energy_meV": [39, 0, -42], "mean_distance_from_Li_to_its_8_nearest_Al_Å": [2.503, 2.52, 2.535]}}, "biaxial_strain_on_(0 0 1)": {"strain_%": [-2.0, -1.0, 0.0, 1.0, 2.0], "stress_GPa": [-3.42, -1.75, 0.0, 1.86, 3.87], "volume_change_per_unit_strain": 0.69, "defect": {"change_in_formation_energy_meV": [38, 18, 0, -20, -39], "mean_distance_from_Li_to_its_8_nearest_Al_Å": [2.505, 2.512, 2.52, 2.528, 2.536]}}, "uniaxial_stress_along_[1 0 0]": {"strain_%": [-1.0, 0.0, 1.0], "stress_GPa": [-1.16, 0.0, 1.02], "volume_change_per_unit_strain": 0.21, "defect": {"change_in_formation_energy_meV": [5, 0, -6], "mean_distance_from_Li_to_its_8_nearest_Al_Å": [2.518, 2.52, 2.522]}}}, "run_times": ["PBEsol relaxation, in the DFT code (128 atoms): 56 s on 32 vCPUs (AMD EPYC 9755).", "PBEsol relaxation and search for lower states of the perfect supercell, in the DFT code (128 atoms): 56 s on 32 vCPUs (AMD EPYC).", "PBEsol relaxation and search for lower states, in the DFT code (128 atoms): 152 s on 32 vCPUs (AMD EPYC 9755).", "PBEsol relaxations and searches for lower states under strain of the perfect supercell, in the DFT code, 3 runs (128 atoms): 116 to 393 s each on 32 vCPUs (AMD EPYC).", "PBEsol relaxations and searches for lower states under strain, in the DFT code, 3 runs (128 atoms): 176 to 529 s each on 32 vCPUs (AMD EPYC, Intel Xeon).", "r²SCAN relaxation and search for lower states of the perfect supercell, in the DFT code (128 atoms): 123 s on 32 vCPUs (AMD EPYC).", "r²SCAN relaxation and search for lower states, in the DFT code (128 atoms): 496 s on 32 vCPUs (Intel Xeon).", "RPBE relaxation and search for lower states of the perfect supercell, in the DFT code (128 atoms): 76 s on 32 vCPUs (AMD EPYC).", "RPBE relaxation and search for lower states, in the DFT code (128 atoms): 171 s on 32 vCPUs (AMD EPYC 9755)."]}